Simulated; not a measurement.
{"material": "CaSn", "space_group": "Cmcm (63)", "method": "Plane-wave PAW DFT in our DFT code, on a perfect, fully ordered crystal, which may really be disordered, or stable only at another pressure or temperature. The main method, r²SCAN, relaxed it at 0 K within its space group, and searched its primitive cell for a lower electronic or magnetic state. Its Fermi surface is in r²SCAN, PBEsol, LAK (the meta-GGA of Lebeda, Aschebrock and Kümmel), HSE06 and r²SCAN with spin–orbit coupling, all from that structure and any moments, with no further search. Spin–orbit coupling is left out unless it's named. The interpolated bands were cut into sheets at a row of energies, for a thermal mean at 295 K, and Chambers's formula was summed over the electrons' semiclassical orbits on them, without magnetic breakdown. Except in any section on phonons, the scattering isn't calculated. Every state is assumed to have either the same mean free path λ or the same relaxation time, whose size then cancels from the weak-field Hall coefficient.", "definitions": "The Hall tensor R is that of E = (R B) × J, and is negative for electrons. Its mean is a third of its trace. The Hall density is 1/|eR|, from that mean, and counts the carriers only for a single round pocket. ρλ is the resistivity times an equal path, and its mean is that of the mean conductivity. The Hall mobility is the size of the mean R over the mean resistivity, so in an anisotropic metal it mixes directions. It's left out where the anisotropy is extreme, or puts it above the mobility for every choice of axes. The ballistic conductance is per area of the named plane. x lies along a, y in the plane of a and b, and z at right angles to both.", "tests": "Our tests, as shares of a Hall tensor's largest component (or of 0.5e-10 m³/C, if that is more), for assumed scattering: in the main method, finer meshes and sheets moved about 4,000 metals' tensors at 0 K by a median 0.3%, about one in 100 by over 10%, and the worst by 56%. Our own sum over the triangles stands in for the orbits where the usual sheets failed, where ρλ differs over tenfold between directions, or where the tensors at 0 and 295 K lie very far apart. In PBEsol, VASP with BoltzTraP2 repeated 131 cells of up to 8 atoms within a median 2.5% for equal paths and 5% for equal times, though a tenth were over about 20% off, and the worst 73%. The finer settings moved the mean transverse magnetoresistance at 100 T nm by a median 0.3% of itself and up to 20%, where it's over 0.001%. HSE06's k-mesh is twice as coarse as the others', and neither it nor the phonons' meshes were tested.", "lab_check": "Our Hall coefficients missed their lab check, which was fixed beforehand for equal paths. In 15 nonmagnetic compounds at room temperature, two of them silicides and none an aluminide, the main method's differed from the measured ones by a median 59%, with one sign wrong, and 5 of 14 elements' signs were wrong too. For equal times the compounds' differed by 57%, with no sign wrong. With the phonons' own scattering they differed by 39%, with no sign wrong, in the 14 that gave a value. Most of the measurements are of films or were read off figures, and three doubtful ones were left out. Other studies of three of our worst misses, which we looked for only afterwards, differ from those used by up to tenfold and lie nearer to ours, so these figures may overstate our errors up to twofold.", "series": ["Crystals in Cmcm with 2 Sn and 2 X in the primitive cell: Hall coefficients", "Crystals in Cmcm with 2 Ca and 2 X in the primitive cell: Hall coefficients"], "doubts": ["Some of these results are doubtful; see the notes after them."], "with_the_phonons'_scattering": {"method": "The linearised Boltzmann equation was solved at 295 K, at each functional's own 0 K lattice and without spin–orbit coupling, with harmonic phonons and their couplings from density-functional perturbation theory. It leaves out thermal expansion, anharmonicity, defects and all other scattering. The mean free path is ρλ over the resistivity, averaged over three axes.", "by_method": {"r²SCAN": {"Hall_coefficient_1e-10_m3_C": {"field along a": -11.5, "field along b": 8.89, "field along c": -0.401, "mean": -0.995}, "resistivity_uohm_cm": {"along a": 32.3, "along b": 64.3, "along c": 31.5, "mean": 38.3}, "mean_free_path_nm": 8.19, "cell_lengths_A": [4.817, 11.521, 4.371]}, "PBEsol": {"Hall_coefficient_1e-10_m3_C": {"field along a": -10.6, "field along b": 5.14, "field along c": -0.377, "mean": -1.94}, "resistivity_uohm_cm": {"along a": 36.5, "along b": 60.3, "along c": 29.7, "mean": 38.6}, "mean_free_path_nm": 6.6, "Hall_mobility_cm2_V_s": 5.0, "cell_lengths_A": [4.734, 11.459, 4.326]}, "RPBE": {"Hall_coefficient_1e-10_m3_C": {"field along a": -12.1, "field along b": 5.27, "field along c": -0.795, "mean": -2.53}, "resistivity_uohm_cm": {"along a": 38.0, "along b": 69.4, "along c": 34.1, "mean": 42.8}, "mean_free_path_nm": 6.5, "Hall_mobility_cm2_V_s": 5.9, "cell_lengths_A": [4.884, 11.772, 4.442]}}, "the_resistivity's_lab_check": "This method missed its lab check. At room temperature the main method differed from the measured phonon-limited resistivities of 10 compounds by a factor of 1.6 on average (7 too low). Studies of one compound can differ by 70%. It differed from 16 less certain values, most of which include defects' resistance, by a factor of 1.9 on average (15 too low)."}, "Hall_coefficient_at_295_K_for_assumed_scattering_1e-10_m3_C": {"r²SCAN": {"equal_mean_free_paths": {"field along a": -18.2, "field along b": 0.058, "field along c": -3.98, "mean": -7.36}, "equal_relaxation_times": {"field along a": -8.75, "field along b": 7.46, "field along c": 0.856, "mean": -0.142}}, "PBEsol": {"equal_mean_free_paths": {"field along a": -17.4, "field along b": -1.02, "field along c": -0.992, "mean": -6.47}, "equal_relaxation_times": {"field along a": -8.01, "field along b": 4.84, "field along c": 1.21, "mean": -0.652}}, "LAK": {"equal_mean_free_paths": {"field along a": -19.7, "field along b": -0.043, "field along c": -3.93, "mean": -7.88}, "equal_relaxation_times": {"field along a": -8.79, "field along b": 8.65, "field along c": 1.39, "mean": 0.416}}, "HSE06": {"equal_mean_free_paths": {"field along a": -18.7, "field along b": 0.316, "field along c": -4.21, "mean": -7.53}, "equal_relaxation_times": {"field along a": -9.12, "field along b": 7.32, "field along c": 0.99, "mean": -0.269}}, "r²SCAN with spin–orbit coupling": {"equal_mean_free_paths": {"field along a": -18.0, "field along b": 0.15, "field along c": -4.16, "mean": -7.35}, "equal_relaxation_times": {"field along a": -8.29, "field along b": 7.65, "field along c": 0.731, "mean": 0.032}}}, "its_mean_for_equal_paths": {"sign": "All 5 methods with a value have it negative, though they share that assumption.", "range_across_methods_1e-10_m3_C": 1.41, "as_percent_of_their_mean_size": 19.0, "equal_times_give_the_opposite_sign_in": ["LAK"]}, "from_that_mean": {"r²SCAN": {"sign": "as of electrons", "Hall_density_1e22_per_cm3": 0.848, "Hall_density_per_atom": 0.257, "Hall_mobility_for_each_nm_of_path_cm2_V_s": 2.32}, "PBEsol": {"sign": "as of electrons", "Hall_density_1e22_per_cm3": 0.964, "Hall_density_per_atom": 0.292, "Hall_mobility_for_each_nm_of_path_cm2_V_s": 2.46}, "HSE06": {"sign": "as of electrons", "Hall_density_1e22_per_cm3": 0.829, "Hall_density_per_atom": 0.251, "Hall_mobility_for_each_nm_of_path_cm2_V_s": 2.3}, "r²SCAN with spin–orbit coupling": {"sign": "as of electrons", "Hall_density_1e22_per_cm3": 0.849, "Hall_density_per_atom": 0.258, "Hall_mobility_for_each_nm_of_path_cm2_V_s": 2.3}}, "by_band_in_r²SCAN_for_equal_paths": {"about": "The bands near the Fermi level, upwards in energy, but for those with next to no part. Two that a screw axis sticks together on a face of the zone count as one.", "bands": [{"percent_of_the_conductivity": 43.7, "part_of_the_mean_Hall_coefficient_1e-10_m3_C": 2.27}, {"percent_of_the_conductivity": 56.3, "part_of_the_mean_Hall_coefficient_1e-10_m3_C": -9.63}]}, "magnetoresistance": {"about": "The rise of the resistivity in a field, in % and to no finer than 0.001, for equal paths. It depends only on the field times the path. A mean is over fields and currents along x, y and z. These values have no lab check.", "transverse_mean": {"r²SCAN": {"100 T nm": 0.56, "1000 T nm": 24.0}, "PBEsol": {"100 T nm": 0.69, "1000 T nm": 25.0}, "LAK": {"100 T nm": 0.66, "1000 T nm": 26.0}, "HSE06": {"100 T nm": 0.56, "1000 T nm": 24.0}, "r²SCAN with spin–orbit coupling": {"100 T nm": 0.97, "1000 T nm": 30.0}}, "longitudinal_mean": {"r²SCAN": {"100 T nm": 0.12, "1000 T nm": 3.7}, "PBEsol": {"100 T nm": 0.26, "1000 T nm": 7.2}, "LAK": {"100 T nm": 0.17, "1000 T nm": 4.8}, "HSE06": {"100 T nm": 0.12, "1000 T nm": 3.6}, "r²SCAN with spin–orbit coupling": {"100 T nm": 0.13, "1000 T nm": 3.5}}, "in_r²SCAN_at_100_T_nm": {"field along x": {"current along x": 0.1, "current along y": 0.77, "current along z": 0.53}, "field along y": {"current along x": 0.65, "current along y": 0.17, "current along z": 0.93}, "field along z": {"current along x": 0.13, "current along y": 0.32, "current along z": 0.066}}}, "Fermi_surface": {"r²SCAN": {"rho_lambda_1e-16_ohm_m2": {"along a": 30.6, "along b": 47.0, "along c": 24.6, "mean": 31.7}, "mean_speed_1e5_m_s": 5.47, "ballistic_conductance_1e15_S_m2": {"(001)": 0.274, "(100)": 0.228, "(010)": 0.18, "(110)": 0.232, "(101)": 0.266, "(011)": 0.263, "(111)": 0.26}}, "PBEsol": {"rho_lambda_1e-16_ohm_m2": {"along a": 28.0, "along b": 38.8, "along c": 19.1, "mean": 26.3}, "mean_speed_1e5_m_s": 4.99, "ballistic_conductance_1e15_S_m2": {"(001)": 0.346, "(100)": 0.257, "(010)": 0.214, "(110)": 0.265, "(101)": 0.322, "(011)": 0.331, "(111)": 0.315}}, "LAK": {"rho_lambda_1e-16_ohm_m2": {"along a": 30.5, "along b": 46.8, "along c": 24.7, "mean": 31.7}, "mean_speed_1e5_m_s": 5.29, "ballistic_conductance_1e15_S_m2": {"(001)": 0.274, "(100)": 0.23, "(010)": 0.18, "(110)": 0.233, "(101)": 0.265, "(011)": 0.264, "(111)": 0.259}}, "HSE06": {"rho_lambda_1e-16_ohm_m2": {"along a": 31.3, "along b": 46.5, "along c": 26.1, "mean": 32.7}, "mean_speed_1e5_m_s": 6.32, "ballistic_conductance_1e15_S_m2": {"(001)": 0.26, "(100)": 0.223, "(010)": 0.18, "(110)": 0.227, "(101)": 0.256, "(011)": 0.251, "(111)": 0.251}}, "r²SCAN with spin–orbit coupling": {"rho_lambda_1e-16_ohm_m2": {"along a": 30.8, "along b": 46.8, "along c": 25.0, "mean": 32.0}, "mean_speed_1e5_m_s": 5.4, "ballistic_conductance_1e15_S_m2": {"(001)": 0.27, "(100)": 0.226, "(010)": 0.179, "(110)": 0.23, "(101)": 0.263, "(011)": 0.26, "(111)": 0.258}}}, "at_0_K": {"Hall_coefficient_1e-10_m3_C": {"r²SCAN": {"equal_mean_free_paths": {"field along a": -18.3, "field along b": -0.538, "field along c": -5.01, "mean": -7.94}, "equal_relaxation_times": {"field along a": -8.94, "field along b": 7.52, "field along c": 0.783, "mean": -0.212}}}, "largest_change_of_a_component_with_finer_meshes_and_sheets_in_r²SCAN": {"equal_mean_free_paths": {"1e-10_m3_C": 0.027, "percent_of_the_largest_component": 0.1}, "equal_relaxation_times": {"1e-10_m3_C": 0.017, "percent_of_the_largest_component": 0.2}}}, "copper_calculated_likewise": {"Hall_coefficient_at_295_K_1e-10_m3_C": {"with_the_phonons'_scattering": {"r²SCAN": -0.399, "PBEsol": -0.389, "RPBE": -0.477}, "equal_mean_free_paths": {"r²SCAN": -0.357, "PBEsol": -0.358, "LAK": -0.35, "HSE06": -0.375}, "equal_relaxation_times": {"r²SCAN": -0.452, "PBEsol": -0.453, "LAK": -0.444, "HSE06": -0.472}}, "transverse_magnetoresistance_at_100_T_nm_percent": {"r²SCAN": 0.027, "PBEsol": 0.027, "LAK": 0.027, "HSE06": 0.028}}, "structure_in_r²SCAN": {"conventional_cell": {"lengths_A": [4.8168, 11.5213, 4.3714], "angles_deg": [90.0, 90.0, 90.0]}, "primitive_vectors_A": [[2.4084, -5.7606, 0.0], [2.4084, 5.7606, 0.0], [0.0, 0.0, 4.3714]], "fractional_sites": [["Ca", 0.8665, 0.1335, 0.25], ["Ca", 0.1335, 0.8665, 0.75], ["Sn", 0.5845, 0.4155, 0.25], ["Sn", 0.4155, 0.5845, 0.75]]}, "notes_on_the_results": {"doubts": ["For a field along at least one axis, the Hall coefficient's sign depends on the scattering."]}, "run_times": ["r²SCAN relaxation of the crystal, with a search for lower electronic states, in our DFT code (4 atoms): 149 s on 32 vCPUs (AMD EPYC 9755).", "r²SCAN Fermi sheets at 295 K, with their orbits in a magnetic field, in our DFT code (4 atoms): 23 s on 16 vCPUs (AMD EPYC).", "r²SCAN Fermi sheets at 0 K, with their orbits in a magnetic field, in our DFT code, 2 runs (4 atoms): 12 to 69 s each on 16 vCPUs (AMD EPYC, Intel Xeon).", "PBEsol Fermi sheets at 295 K, with their orbits in a magnetic field, in our DFT code (4 atoms): 47 s on 16 vCPUs (Intel Xeon).", "LAK Fermi sheets at 295 K, with their orbits in a magnetic field, in our DFT code (4 atoms): 27 s on 16 vCPUs (AMD EPYC).", "HSE06 Fermi sheets at 295 K, with their orbits in a magnetic field, in our DFT code (4 atoms): 32 s on 16 vCPUs (AMD EPYC).", "r²SCAN with spin–orbit coupling Fermi sheets at 295 K, with their orbits in a magnetic field, in our DFT code (4 atoms): 197 s on 16 vCPUs (Intel Xeon).", "r²SCAN phonons and their Hall coefficient, in our DFT code (4 atoms): 1,142 s on 32 vCPUs (Intel Xeon).", "PBEsol relaxation of the crystal, with a search for lower electronic states, in our DFT code (4 atoms): 57 s on 32 vCPUs (AMD EPYC).", "PBEsol phonons and their Hall coefficient, in our DFT code (4 atoms): 356 s on 32 vCPUs (Intel Xeon).", "RPBE relaxation of the crystal, with a search for lower electronic states, in our DFT code (4 atoms): 128 s on 32 vCPUs (Intel Xeon).", "RPBE phonons and their Hall coefficient, in our DFT code (4 atoms): 1,128 s on 32 vCPUs (Intel Xeon)."]}